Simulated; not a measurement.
{"formula": "K2SrPbO4", "space_group": "P2/m", "property": "orbital make-up of the electronic states", "method": {"name": "r²SCAN, with Löwdin's projections of the states", "program": "our DFT code", "known_error": "In our tests on 61 crystals, our DFT code and VASP agreed within 0.05 eV on a centre and 1 point on a share nine times in ten, but another choice of orbitals often changes a share by 10 to 60% of itself, and typically moves a centre by 0.1 eV, or by 0.3 for an early metal's d and 0.7 for a metal's p."}, "notes": ["Our DFT code projects the states on free atoms' orbitals, made orthogonal by Löwdin's method, and our own script averages over energy, so counts and shares are approximate.", "A shell's centre is the mean energy of the middle 80% of its filled states, over all its element's atoms, and its marks are the means around their 10% and 90% points. Its count includes its share of the bonds, so a formally empty shell has one too.", "What a shell has below the lowest energy that is counted, as in the 2s bands of N, O and F, is left out, so its count can be short.", "Energies are from the valence-band top, and states are counted down to −12 eV, or −17 for K 3p and Pb 6s. A shell may have gaps between its marks, so its centre is a mean and needn't be a level. Weight in a distant band can pull a mark far out, and the centre too.", "The shares of the highest filled and the lowest empty state are means over any states that are degenerate with them. Those within 0.3 eV can differ, since a flatter band nearby can outweigh that state.", "The rest of the states lies in shells that aren't named, such as most elements' outer s, or in no orbital, as between the atoms. At the lowest empty state it is so large that the named shells are a poor description. Most metals' empty p shells aren't projected on, so their neighbours' counts and shares take in part of that weight.", "The empty d shell of Sr is projected on for the shares, and not for the counts.", "The d shell of Sr is wide enough to take in part of the neighbours' states, so its weight in the filled states can be too high.", "These states are calculated without spin–orbit coupling, which would split Pb 6p.", "The remaining notes are on the crystal's structure and ground state.", "The gap in r²SCAN is typically 20 to 30% too narrow, by our tests."], "structure": {"cell": {"a": 6.146, "b": 3.546, "c": 6.53, "beta": 108.72}, "sites": [["K", "1a", 0, 0, 0], ["K", "1e", 0.5, 0.5, 0], ["Sr", "1f", 0, 0.5, 0.5], ["Pb", "1g", 0.5, 0, 0.5], ["O", "2m", 0.2733, 0, 0.6914], ["O", "2n", 0.2857, 0.5, 0.2995]], "relaxed_in": "r²SCAN", "starting_structure": "a calculated one from the Alexandria database"}, "values": {"filled_shells": {"K 3p": {"electrons_per_atom": 6.0, "centre_eV": -12.21, "lower_mark_eV": -13.0, "upper_mark_eV": -11.3}, "Pb 6s": {"electrons_per_atom": 1.1, "centre_eV": -6.25, "lower_mark_eV": -7.1, "upper_mark_eV": -5.9}, "Pb 6p": {"electrons_per_atom": 1.0, "centre_eV": -2.42, "lower_mark_eV": -2.9, "upper_mark_eV": -1.8}, "O 2p": {"electrons_per_atom": 5.1, "centre_eV": -0.97, "lower_mark_eV": -2.9, "upper_mark_eV": -0.2}}, "shares_within_0.3_eV_of_the_valence_band_top_percent": {"O 2p": 95, "Sr 4d": 1, "the rest": 4}, "shares_within_0.3_eV_of_the_conduction_band_bottom_percent": {"O 2p": 35, "Pb 6s": 20, "Sr 4d": 6, "the rest": 38}, "shares_of_the_highest_filled_state_percent": {"O 2p": 97, "the rest": 3}, "shares_of_the_lowest_empty_state_percent": {"O 2p": 30, "Pb 6s": 19, "Sr 4d": 7, "the rest": 43}}, "ground_state": {"method": "r²SCAN", "program": "our DFT code", "energy_above_hull_meV_per_atom": 12, "magnetic_order": "none"}, "notes_on_the_results": {"notes": ["The highest energy at which K 3p holds most of the states is −11.29 eV, and the next band begins 4.60 eV above that."]}, "run_times": {"this_property": ["Our DFT code, r²SCAN single point with density of states, 2 runs (8 atoms, 140 k-points, 1,440-point k-mesh for the density of states): 25 to 32 s each on 16 vCPUs (Intel Xeon).", "Of these, the runs added for the analysis of the shells (methods run: r²SCAN) used 6.7 vCPU-minutes.", "Of these, the runs added for the analysis of the band edges (methods run: r²SCAN) used 8.5 vCPU-minutes.", "A calculation may also rest on runs that weren't added for it."]}}